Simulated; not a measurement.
{"material": "amorphous Sc₀.₈Tm₀.₂O₁.₀₉N₀.₂₇ on GaN", "family": "amorphous insulators on GaN and silicon carbide", "design": {"channel": "GaN", "host": "Sc", "guest": "Tm", "share": 0.2, "nitrogen": 0.2}, "what": "one cell of amorphous Sc₀.₈Tm₀.₂O₁.₀₉N₀.₂₇", "formula": "Sc36Tm9N13O48", "method": "Quenched from the melt with the learned potential PET-MAD, which also gave the vibrations, and relaxed with its cell in r²SCAN (our DFT code). The gap with vibrations is from one snapshot, so its difference from the gap at rest is noisy. A gap is at Γ. It passes over one filled level for every 20 anions, and up to as many empty ones that are spread over fewer than ten atoms. The optical permittivity is from r²SCAN in VASP.", "check_against_measurements": {"summary": "Barriers for holes were compared with 18 photoemission values from three groups, mostly of simple oxides on GaN. A change of insulator within one group's values was 0.63 eV off, against 1.03 eV for predicting no change, but among the metal oxides alone it was hardly better than predicting no change. Barriers for electrons failed the same check (1.6 eV off, no better than no change), and oxynitrides, the interface's own dipole and the other properties are unchecked.", "properties": {"barrier for holes": {"bar": "missed, with an error in a change of 0.63 eV, where 0.5 was allowed and predicting no change gives 1.03", "least_change_taken_as_resolved": "0.65 eV"}}, "failed": {"barrier for electrons": "an error in a change of 1.63 eV, against a bar of 0.50 and 1.60 for predicting no change"}}, "known_limit": "Against 12 measured cases on GaN and SiC, ten of this method's conduction edges were within about 0.8 eV, as often high as low. MgO's was about 3 eV too low, and that of an oxide of Al and Ti 1.5 eV too high. So a change in the barrier for electrons between insulators was no better than predicting none. Where our DFT code holds a lanthanide's 4f shell in the core, it uses pslibrary's PAW files with an added f projector. That projector was set by agreement with VASP, so a repeat in VASP isn't wholly independent.", "caveats": ["The learned potential treated Tm as Lu. DFT has Tm with its 4f shell in the core, so the edges leave out any 4f levels.", "By our own rule, a cell is partly crystallised if its cations' strongest Bragg peak is over half a perfect crystal's. Glassy ones have 0.15 to 0.4 of it, and some lie between.", "The hybrid's gaps of these glasses can miss those of real films by about 2 eV either way. Silica's is 9.9 eV against a measured 8.9 (Afanas'ev and Stesmans, 2000), and MgO's barriers on GaN are 2.3 eV for holes and 0.1 for electrons, against a measured 1.2 and 2.8 (Supardan and colleagues, 2019)."], "quench_ps": 13.8, "partly_crystallised": true, "gap_ev": {"r2scan": 3.213, "hse06": 4.166, "dielectric_dependent_pbe0": 4.554, "dielectric_dependent_pbe0_with_vibrations": 4.044}, "cations": {"Sc": {"anions_around": 5.528, "median_bond_angstrom": 2.117}, "Tm": {"anions_around": 6.556, "median_bond_angstrom": 2.278}}, "largest_force_left_ev_angstrom": 0.016, "structure_from_learned_potential": {"lattice_angstrom": [[11.067, 0.0, 0.0], [0.0, 11.067, 0.0], [0.0, 0.0, 11.067]], "sites_fractional": [["O", 0.436, 0.6605, 0.8216], ["Tm", 0.7341, 0.1835, 0.2252], ["O", 0.6907, 0.6172, 0.7243], ["O", 0.4625, 0.3926, 0.8184], ["O", 0.06, 0.3716, 0.4537], ["O", 0.0948, 0.1437, 0.3324], ["Sc", 0.1973, 0.3088, 0.3441], ["Sc", 0.6959, 0.6636, 0.3777], ["Sc", 0.4439, 0.5605, 0.4619], ["Sc", 0.3914, 0.0084, 0.7068], ["Sc", 0.0963, 0.3044, 0.0531], ["Sc", 0.4602, 0.3683, 0.2587], ["Sc", 0.8537, 0.205, 0.9727], ["N", 0.2122, 0.3997, 0.6948], ["O", 0.9105, 0.8088, 0.0017], ["O", 0.8492, 0.0619, 0.3356], ["Sc", 0.8625, 0.3744, 0.7334], ["N", 0.3966, 0.7556, 0.2925], ["O", 0.8044, 0.5393, 0.452], ["Sc", 0.5751, 0.3699, 0.9847], ["O", 0.632, 0.0148, 0.1603], ["O", 0.156, 0.0077, 0.1322], ["Sc", 0.8224, 0.4932, 0.0137], ["Sc", 0.2447, 0.8435, 0.1632], ["O", 0.8639, 0.8192, 0.7603], ["O", 0.6919, 0.8756, 0.9684], ["N", 0.9654, 0.5191, 0.6861], ["Tm", 0.0089, 0.6923, 0.1231], ["O", 0.9758, 0.5895, 0.9518], ["Sc", 0.0776, 0.4791, 0.8407], ["Sc", 0.2341, 0.6635, 0.3534], ["Sc", 0.9481, 0.4665, 0.3254], ["O", 0.8141, 0.7894, 0.4619], ["Sc", 0.1548, 0.9855, 0.9354], ["O", 0.7208, 0.3977, 0.8572], ["O", 0.2044, 0.1705, 0.9772], ["N", 0.3116, 0.2029, 0.4561], ["O", 0.7334, 0.3113, 0.0733], ["Sc", 0.7779, 0.8756, 0.1308], ["Tm", 0.5672, 0.0265, 0.9616], ["Tm", 0.9531, 0.1944, 0.4625], ["N", 0.5805, 0.243, 0.3333], ["Tm", 0.3679, 0.2924, 0.6188], ["Sc", 0.4393, 0.8177, 0.4609], ["O", 0.876, 0.5534, 0.1785], ["Tm", 0.8512, 0.6698, 0.6277], ["O", 0.4833, 0.7537, 0.0437], ["Sc", 0.5488, 0.6217, 0.1406], ["N", 0.4984, 0.9131, 0.8168], ["O", 0.5665, 0.9458, 0.408], ["Sc", 0.7434, 0.9509, 0.4348], ["O", 0.6689, 0.5828, 0.0049], ["O", 0.5196, 0.1337, 0.6129], ["Sc", 0.0011, 0.7897, 0.4075], ["N", 0.4619, 0.4614, 0.1013], ["O", 0.8521, 0.0365, 0.0669], ["O", 0.1012, 0.4149, 0.2042], ["N", 0.9777, 0.3242, 0.8924], ["N", 0.2987, 0.6581, 0.5308], ["O", 0.3669, 0.0213, 0.2883], ["Sc", 0.0315, 0.7472, 0.8631], ["O", 0.7269, 0.1084, 0.855], ["O", 0.8353, 0.3122, 0.3511], ["O", 0.7076, 0.326, 0.6302], ["O", 0.3032, 0.1659, 0.7552], ["O", 0.6613, 0.7654, 0.2275], ["Sc", 0.8464, 0.9438, 0.8946], ["Sc", 0.9928, 0.0456, 0.2014], ["Sc", 0.4758, 0.1153, 0.4164], ["Sc", 0.3193, 0.5302, 0.8034], ["N", 0.1599, 0.8061, 0.9927], ["O", 0.3824, 0.9567, 0.055], ["Sc", 0.9645, 0.9524, 0.6553], ["Sc", 0.6062, 0.4614, 0.7216], ["O", 0.1737, 0.6478, 0.779], ["Sc", 0.3146, 0.1104, 0.134], ["O", 0.2508, 0.9087, 0.7873], ["Sc", 0.1133, 0.5074, 0.5751], ["O", 0.1622, 0.8521, 0.3442], ["O", 0.9292, 0.2334, 0.6508], ["O", 0.5663, 0.6932, 0.4966], ["Sc", 0.2687, 0.4895, 0.129], ["Tm", 0.0936, 0.192, 0.7406], ["O", 0.3246, 0.9303, 0.5516], ["Sc", 0.6903, 0.1463, 0.6785], ["O", 0.9356, 0.8458, 0.2357], ["N", 0.0083, 0.0259, 0.827], ["Tm", 0.6135, 0.7321, 0.8664], ["O", 0.5798, 0.5155, 0.3252], ["O", 0.9609, 0.2141, 0.1258], ["O", 0.3002, 0.2846, 0.1873], ["O", 0.3201, 0.4753, 0.3389], ["Sc", 0.331, 0.2782, 0.9022], ["O", 0.474, 0.2057, 0.9952], ["O", 0.1963, 0.6531, 0.1725], ["O", 0.0827, 0.0709, 0.5688], ["Sc", 0.3628, 0.8112, 0.9081], ["Sc", 0.216, 0.7826, 0.643], ["Sc", 0.5037, 0.8878, 0.2077], ["N", 0.2257, 0.4337, 0.9562], ["N", 0.0401, 0.7954, 0.5932], ["O", 0.0502, 0.6165, 0.3881], ["Tm", 0.6802, 0.3818, 0.4433], ["O", 0.7968, 0.0326, 0.5845], ["O", 0.5037, 0.4295, 0.5656], ["Sc", 0.2134, 0.0372, 0.433]]}, "structure_after_r2scan": {"lattice_angstrom": [[10.976, -0.314, -0.027], [-0.314, 10.949, 0.028], [-0.027, 0.028, 11.292]], "sites_fractional": [["O", 0.4574, 0.6751, 0.8775], ["Tm", 0.7358, 0.1837, 0.2297], ["O", 0.6888, 0.6011, 0.7062], ["O", 0.4719, 0.4064, 0.8334], ["O", 0.0686, 0.3791, 0.4481], ["O", 0.084, 0.1447, 0.3388], ["Sc", 0.1941, 0.307, 0.3355], ["Sc", 0.6919, 0.6534, 0.3678], ["Sc", 0.4473, 0.5541, 0.4778], ["Sc", 0.3862, 0.0073, 0.7046], ["Sc", 0.0952, 0.302, 0.058], ["Sc", 0.4666, 0.3824, 0.2604], ["Sc", 0.8423, 0.2075, 0.98], ["N", 0.2218, 0.3912, 0.7144], ["O", 0.8986, 0.7938, 0.9946], ["O", 0.8446, 0.0546, 0.3345], ["Sc", 0.8694, 0.3613, 0.7405], ["N", 0.3754, 0.7736, 0.3271], ["O", 0.8078, 0.5388, 0.4515], ["Sc", 0.5798, 0.3838, 0.9943], ["O", 0.6358, 0.0082, 0.1498], ["O", 0.1646, 0.0249, 0.1271], ["Sc", 0.8294, 0.4903, 0.0132], ["Sc", 0.2562, 0.8575, 0.1865], ["O", 0.8217, 0.825, 0.7431], ["O", 0.6684, 0.8497, 0.9624], ["N", 0.9746, 0.5185, 0.6965], ["Tm", 0.015, 0.6883, 0.1361], ["O", 0.9915, 0.5859, 0.9655], ["Sc", 0.0859, 0.4838, 0.852], ["Sc", 0.235, 0.6458, 0.3587], ["Sc", 0.9473, 0.4643, 0.3222], ["O", 0.8114, 0.789, 0.4527], ["Sc", 0.1706, 0.9927, 0.9399], ["O", 0.7305, 0.3807, 0.8654], ["O", 0.191, 0.1833, 0.9587], ["N", 0.3082, 0.2015, 0.4421], ["O", 0.7319, 0.312, 0.0813], ["Sc", 0.7766, 0.8638, 0.1199], ["Tm", 0.564, 0.018, 0.961], ["Tm", 0.9481, 0.191, 0.4709], ["N", 0.5773, 0.2446, 0.3275], ["Tm", 0.3658, 0.281, 0.6091], ["Sc", 0.4373, 0.8174, 0.483], ["O", 0.871, 0.5457, 0.1796], ["Tm", 0.8563, 0.6556, 0.616], ["O", 0.4264, 0.8023, 0.0885], ["Sc", 0.5457, 0.6571, 0.0641], ["N", 0.5505, 0.9507, 0.7604], ["O", 0.5626, 0.9498, 0.4094], ["Sc", 0.7414, 0.9495, 0.44], ["O", 0.6765, 0.5686, 0.9899], ["O", 0.5036, 0.1385, 0.5959], ["Sc", 0.9952, 0.7962, 0.3993], ["N", 0.4706, 0.487, 0.1091], ["O", 0.8585, 0.0248, 0.0566], ["O", 0.102, 0.4198, 0.2028], ["N", 0.9791, 0.3206, 0.9006], ["N", 0.29, 0.641, 0.546], ["O", 0.3841, 0.0191, 0.2471], ["Sc", 0.0385, 0.7529, 0.8815], ["O", 0.7346, 0.1026, 0.8612], ["O", 0.8344, 0.3073, 0.3613], ["O", 0.713, 0.3052, 0.6399], ["O", 0.3039, 0.1606, 0.7518], ["O", 0.6482, 0.7502, 0.2134], ["Sc", 0.8466, 0.9403, 0.8936], ["Sc", 0.997, 0.0409, 0.203], ["Sc", 0.4679, 0.1148, 0.4035], ["Sc", 0.3357, 0.5364, 0.8142], ["N", 0.1568, 0.8118, 0.0078], ["O", 0.3625, 0.9935, 0.9749], ["Sc", 0.9554, 0.9414, 0.6543], ["Sc", 0.6194, 0.4368, 0.7298], ["O", 0.194, 0.656, 0.8041], ["Sc", 0.3323, 0.1255, 0.1132], ["O", 0.2583, 0.8921, 0.7865], ["Sc", 0.1231, 0.4825, 0.5919], ["O", 0.1457, 0.8871, 0.3384], ["O", 0.9612, 0.2506, 0.6495], ["O", 0.5704, 0.6968, 0.4955], ["Sc", 0.2756, 0.4969, 0.1297], ["Tm", 0.097, 0.1871, 0.7565], ["O", 0.3125, 0.9277, 0.5543], ["Sc", 0.6633, 0.1021, 0.6876], ["O", 0.9296, 0.8441, 0.2263], ["N", 0.0171, 0.994, 0.8231], ["Tm", 0.6286, 0.766, 0.7944], ["O", 0.5773, 0.5023, 0.3561], ["O", 0.9539, 0.212, 0.133], ["O", 0.2964, 0.292, 0.1796], ["O", 0.324, 0.4774, 0.3426], ["Sc", 0.3322, 0.2854, 0.8919], ["O", 0.4713, 0.217, 0.9998], ["O", 0.2091, 0.6607, 0.1786], ["O", 0.0756, 0.0675, 0.5729], ["Sc", 0.3287, 0.7989, 0.9278], ["Sc", 0.2062, 0.775, 0.646], ["Sc", 0.5138, 0.8821, 0.2337], ["N", 0.24, 0.4436, 0.9579], ["N", 0.0318, 0.7887, 0.5888], ["O", 0.0415, 0.6342, 0.351], ["Tm", 0.6802, 0.371, 0.458], ["O", 0.7996, 0.0419, 0.5811], ["O", 0.5069, 0.4223, 0.579], ["Sc", 0.1944, 0.0371, 0.445]]}, "run_times": ["r²SCAN and HSE06 on the channel's crystal in our DFT code (4 atoms): 11 s on 16 vCPUs (Intel Xeon).", "melt, quench and vibrations of the glass with PET-MAD, 6 runs (106 atoms): 1,143 to 3,669 s each on 4 vCPUs (AMD EPYC, Intel Xeon).", "r²SCAN relaxation of the glass in our DFT code, 6 runs (106 atoms): 164 to 785 s each on 16 vCPUs (AMD EPYC, Intel Xeon).", "levels of the glass in our DFT code, once with HSE06 and twice with dielectric-dependent PBE0, 6 runs (106 atoms): 257 to 452 s each on 16 vCPUs (AMD EPYC, Intel Xeon).", "melt and quench of the insulator on the channel with PET-MAD, 10 runs (292 atoms): 917 to 1,839 s each on 16 vCPUs (AMD EPYC, Intel Xeon).", "r²SCAN relaxation of the stack in our DFT code, 10 runs (382 atoms): 399 to 797 s each on 16 vCPUs (AMD EPYC, Intel Xeon)."]}